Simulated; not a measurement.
{"property": "adsorption energy", "adsorbate": "NH2", "adsorbate_name": "amino radical", "adsorbate_formula": "H2N", "surface": "Mo(110), with half a layer of O in threefold hollows (2×1)", "series": ["Adsorption of NHx on Mo(110), with half a layer of O in threefold hollows (2×1), changing the number of H", "Adsorption of the radicals CH3, NH2, OH and F on Mo(110), with half a layer of O in threefold hollows (2×1), changing the element", "Adsorption of NH2 on metals with adsorbed O, changing the metal, with its usual cover of O", "Adsorption of NH2 on the metals, nitrides and oxides that meet in selective deposition, changing the surface"], "definition": "The energy of the slab with one adsorbate, less those of the relaxed clean slab and the free adsorbate, so that a negative one means binding. It has no zero-point, thermal or spin–orbit term.", "method": "Plane-wave PAW DFT, with a dipole correction and Gaussian smearing of 0.2 eV, extrapolated to none. r²SCAN+rVV10 relaxed the slabs at a cutoff of 570 eV with a Γ-centred 3×3 mesh. rev-vdW-DF2, vdW-DF2 and RPBE each relaxed the lowest structure and its references again, with no search of its own (so a looser form may be lower in it) and with the slab scaled to its own lattice, at 510 eV (570 for vdW-DF2). The free adsorbate is in a box, at Γ with 0.01 eV of smearing. The DFT code's cutoffs are the middle of a smooth edge, and its single points have its search for lower electronic states. The slab's runs have no spin, and that with the adsorbate was tested for a magnetic state.", "slab": "The slab was cut from the bulk crystal, with 4 atomic layers. The lowest 2 are held at the bulk's places. Its cell has 64 Mo and 8 O, and one adsorbate on one side, which is 0.89 per nm².", "search": "The learned potential PET-MAD with D3 and another learned potential proposed poses from 208 starts and 24 further moves. DFT took a few steps in 10 trials, and went on to relax 3. The search was for the whole molecule, and didn't look for its reactions, whose products may lie much lower. Starts were put in contact, so a barrier may lie between the gas and a structure here.", "known_errors": "This sort of face wasn't checked against measurements. On others r²SCAN+rVV10 mostly bound small adsorbates too strongly, with mean errors of 23% for atoms, radicals and CO on bare metals, 31% for other molecules there and 41% on bare conducting compounds. Against the RPA on its own structures, on Cu, Ru, Mo and TiN, r²SCAN+rVV10 bound molecules more strongly by 0.42 eV on average (44%, in 38 cases), and atoms and radicals by 0.45 eV (12%, in 17). rev-vdW-DF2 did so by 21% and 13%. In 70 random cases, two searches that were at least as thorough as this one differed by over 0.05 eV in five (by up to 1.2 eV, or about 50%), and in a sixth only one of them found a minimum with the molecule whole. So a lower structure is missed in a few per cent or more. In 25 cases, 1.3 to 2 times the area moved the energy by 0.02 eV on average (1%), and 0.19 at most. On ten metallic faces two more held layers moved CO's and O's energies by 0.06 eV on average (2%), and by 0.13 at most.", "notes": ["The pattern of O is borrowed from W(110)."], "adsorption_energy_eV": {"r²SCAN+rVV10": -3.53, "rev-vdW-DF2": -3.56, "vdW-DF2": -3.0, "RPBE": -2.85}, "agreement": "The 4 functionals agree on the sign. They span 0.71 eV, or 20% of r²SCAN+rVV10's value.", "in_r²SCAN+rVV10": {"geometry": {"about": "A bond here is a distance within 0.4 Å of the sum of two covalent radii, or 0.3 Å with H.", "binding": "Its N is bonded to 2 Mo of the surface.", "bonds_to_the_surface": {"adsorbate N (which had bonds to 2 H) to surface Mo (which had 1 O among its neighbours)": {"ang": [2.17, 2.17], "bond_index_ICOBI": [0.48, 0.48]}}, "height_of_its_lowest_N_over_the_outermost_O_ang": 0.5, "its_most_changed_bonds_free_and_adsorbed_ang": {"N–H": [[1.026, 1.018], [1.026, 1.02]]}, "angles_free_and_adsorbed_deg": {"at its bonded N": [[102.8], [107.5]]}, "largest_move_in_the_slab_but_for_H_ang": {"O": 0.13}, "shortest_distance_to_its_periodic_images_ang": 9.31}, "parts_of_the_energy_eV": {"straining_the_slab": 0.25, "straining_the_adsorbate": 0.02, "joining_the_two_in_those_shapes": -3.8}, "rVV10's_term_within_the_whole_eV": -0.19, "bader_charges_e": {"net_on_the_adsorbate's_atoms": -0.45, "at_its_closest_bonds_before_and_after": {"adsorbate N (which had bonds to 2 H)": [-0.67, -1.26], "surface Mo (which had 1 O among its neighbours)": [0.37, 0.61]}}, "dipole_of_the_free_adsorbate_debye": 1.77, "work_function_clean_and_covered_eV": [5.17, 4.86], "d_band_centre_of_the_clean_site_from_the_fermi_level_eV": {"Mo": -0.37}, "moments_muB": {"free_adsorbate": 1.0, "clean_slab": 0.0, "slab_with_the_adsorbate": 0.0, "of_which_on_the_adsorbate_by_hirshfeld": 0.0}, "vibrations": {"about": "Harmonic and unscaled. The slab is fixed. Modes against the surface are rough, and those under 100 cm⁻¹ aren't listed.", "free_per_cm": [3455, 3361, 1531], "adsorbed_per_cm": [3486, 3397, 1560, 767, 712, 656, 477, 331, 260], "change_of_zero_point_energy_on_adsorption_eV": 0.2}, "other_relaxed_structures": [{"binding": "Its N is bonded to 3 Mo of the surface, in a hollow with no atom of the next layer beneath it. It donates 1 hydrogen bond. Within the slab 2 Mo–O bonds opened and 2 Mo–O bonds formed.", "closest_bonds": ["adsorbate N (which had bonds to 2 H) to surface Mo (which had 1 O among its neighbours), 2.18 Å", "adsorbate N (which had bonds to 2 H) to surface Mo (which had 2 O among its neighbours), 2.19 Å"], "energy_from_the_same_zero_eV": -3.22}], "structure": {"about": "In Å, from the slab's nearest atom, with z along the outward normal.", "cell_ang": [[10.891, 0.0, 0.0], [-3.63, 10.268, 0.0], [0.0, 0.0, 25.0]], "adsorbate": ["N -2.49 0.27 0.47", "H -1.77 0.45 1.17", "H -3.36 0.08 0.98"], "nearest_atoms_of_the_slab": ["O 0.00 0.00 0.00", "Mo -2.50 1.73 -1.13", "Mo -1.54 -0.86 -1.11", "O -5.55 0.01 -0.04", "Mo -4.19 -0.97 -1.20", "O -0.96 2.60 -0.01", "O -4.68 -2.58 -0.03", "Mo -5.09 1.64 -1.17", "Mo 0.39 1.63 -1.16", "Mo -3.25 0.39 -3.40"]}}, "as_the_other_functionals_relaxed_it": {"rev-vdW-DF2": {"lattice_longer_by_percent": 0.1, "bond_from_its_N_to_Mo_ang": 2.17}, "vdW-DF2": {"lattice_longer_by_percent": 2.7, "bond_from_its_N_to_Mo_ang": 2.22}, "RPBE": {"lattice_longer_by_percent": 1.0, "bond_from_its_N_to_Mo_ang": 2.19}}, "orbital_levels_from_the_vacuum_eV": {"about": "An empty level within 1.2 eV of the vacuum is left out.", "r²SCAN+rVV10": {"free_adsorbate": {"highest_filled": -7.51, "lowest_empty": -3.56}}}, "runs_below": "They are those on the slab with its adsorbate, and any that ran out of memory. The references' had like inputs, and are left out with their warnings. The first steps were stopped after six on purpose, which the DFT code can call a failure.", "run_times": ["relaxations with a learned potential, and not DFT (75 atoms): 20 s on one shared H100.", "search for poses with the learned potential PET-MAD-S 1.6.0 and D3 (75 atoms): 402 s on 16 vCPUs (AMD EPYC).", "r²SCAN+rVV10 first steps from several poses in the DFT code, 3 runs (75 atoms): 882 to 1,814 s each on 8 vCPUs (AMD EPYC).", "r²SCAN+rVV10 forces at displaced structures, for vibrations, in the DFT code (75 atoms): 3,107 s on 8 vCPUs (AMD EPYC).", "r²SCAN+rVV10 single point (75 atoms): 908 s on 16 vCPUs (AMD EPYC).", "r²SCAN+rVV10 single point, 2 runs (75 atoms): 428 to 506 s each on 8 vCPUs (AMD EPYC).", "run in the DFT code that needed more memory: 453 s on 8 vCPUs (AMD EPYC).", "rev-vdW-DF2 relaxation (75 atoms): 414 s on 8 vCPUs (AMD EPYC).", "rev-vdW-DF2 single point (75 atoms): 155 s on 8 vCPUs (AMD EPYC).", "vdW-DF2 relaxation (75 atoms): 398 s on 8 vCPUs (AMD EPYC).", "vdW-DF2 single point (75 atoms): 117 s on 8 vCPUs (AMD EPYC).", "RPBE relaxation (75 atoms): 362 s on 8 vCPUs (AMD EPYC).", "RPBE single point (75 atoms): 77 s on 8 vCPUs (AMD EPYC)."]}